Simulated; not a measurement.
{"formula": "Ti4VN", "space_group": "Cmc2_1", "property": "plasma frequency and Fermi velocity", "method": {"name": "r²SCAN", "program": "The DFT code and BoltzTraP2 26.3.1", "known_error": "In our tests on 28 metals, its plasma frequencies missed the measured ones by 13% in the median and were mostly too high, most of all in the magnets Fe and FeSn, at 1.7 and 2.6 times the measured."}, "notes": ["BoltzTraP2 interpolated the bands from 228 irreducible k-points. The sums over the Fermi surface are at 300 K, without spin–orbit coupling. The plasma frequency is Drude's, unscreened. All electrons are taken to have one mean free path λ, which isn't calculated. Correlations that make electrons heavier are left out.", "These are the figures of the magnetic order that is given, and can change much with that order.", "The remaining notes are on the crystal's structure and ground state.", "r²SCAN can give a metal moments that are too large, or that the real one lacks, and can choose the wrong order."], "values": {"plasma_frequency_eV": 1.99, "rms_fermi_velocity_1e5_m_per_s": 1.67, "resistivity_times_mean_free_path_1e-16_ohm_m2": 23.9, "lowest_plasma_frequency_eV": 1.66, "highest_plasma_frequency_eV": 2.48, "resistivity_times_mean_free_path_along_best_axis_1e-16_ohm_m2": 17.3, "resistivity_times_mean_free_path_along_worst_axis_1e-16_ohm_m2": 29.8, "spin_polarisation_of_current_percent": 11}, "structure": {"cell": {"a": 4.263, "b": 14.342, "c": 5.74}, "sites": [["Ti", "4a", 0, 0.0173, 0], ["Ti", "4a", 0, 0.1792, 0.4191], ["Ti", "4a", 0, 0.2085, 0.9283], ["Ti", "4a", 0, 0.4038, 0.2056], ["V", "4a", 0, 0.3854, 0.6996], ["N", "4a", 0, 0.0986, 0.7038]], "relaxed_in": "r²SCAN", "starting_structure": "a calculated one from the Alexandria database"}, "ground_state": {"method": "r²SCAN", "program": "dft", "energy_above_hull_meV_per_atom": 79, "magnetic_order": "ferromagnetic"}, "notes_on_the_results": {"notes": ["The plasma frequency is 2.48 eV along c, 1.71 along b and 1.66 along a, with a root mean square of 1.99.", "The resistivity times λ is 17.3 × 10⁻¹⁶ Ω m² along c, 29.6 along b and 29.8 along a, with a harmonic mean of 23.9.", "The mean plasma frequency is 1.48 eV for the majority spin and 1.32 eV for the minority spin, which add in squares. In these sums the two spins have 0.37 and 0.42 states per eV and atom, with root-mean-square velocities of 1.83 and 1.52 × 10⁵ m/s. With one relaxation time, the current's spin polarisation is 11%, in favour of the majority spin."]}, "run_times": {"this_property": ["r²SCAN single point with band energies, 3 runs (12 atoms, 640 k-points, spin-polarised): from 39 s (bands at 99 k-points) to 72 s (bands at 320 k-points) on 16 vCPUs (AMD EPYC), summing to 2.7 min.", "BoltzTraP2, band interpolation and Boltzmann transport, 2 runs (12 atoms, 17 bands): 5 s (99 irreducible k-points) and 5 s (228 irreducible k-points) on 4 vCPUs (Intel Xeon).", "Together these used 44 vCPU-minutes."]}}